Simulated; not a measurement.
{"step": "CH2C* → CH2* + C*", "face": "IrAl(110)", "about": "Part of a network of reactions for the thermal atomic layer deposition of IrAl on itself. The slab was cut from the crystal at rev-vdW-DF2's lattice (a = 3.006 Å), and is 6.5 Å thick, with its lowest 50% of atoms held and Al and Ir outermost. In rev-vdW-DF2 it had the lowest surface energy, by only 1 to 3%, of 8 endings of 5 low-index faces that aren't polar, each in its smallest cell, at chemical potentials midway between those of the film's equilibria with its two neighbouring solids. In rev-vdW-DF2's tests of this slab with Cl, CO and an adatom, a finer k-mesh than the energies' moved an energy of adsorption by up to 0.04 eV (2.2%), a wider cell (where the site was the same) by 0.02 eV (1.0%), and more held layers by 0.08 eV (4.1%), where the percentages are of those energies' mean size.", "method": "Plane-wave PAW DFT in our DFT code. rev-vdW-DF2 made the structures and vibrations, from starts that learned potentials proposed, and r²SCAN+rVV10, optB88-vdW and RPBE are single points on those structures. optB88-vdW is close kin to rev-vdW-DF2, so their agreement shows little, and RPBE has no dispersion, so it binds large fragments too weakly. A star marks what is adsorbed. Each fragment is alone in its cell on a clean face, where a film that grows is crowded and rough. Energies are electronic, with no zero-point energy unless they say so. The slab is Al32Ir32, with its lowest 32 atoms held, in a cell of 1.02 nm² by 22.5 Å, with a dipole correction. Its k-mesh is 2×2 shifted for structures and 3×3 for energies, which are extrapolated from a Gaussian smearing of 0.2 eV. Each energy had a search for lower electronic states. rev-vdW-DF2's also tested for a magnet, and the other methods have spin only where it found one. Wavenumbers are with the slab held still, so by the reduced mass the stretch of a bond to one of its atoms is too low, by up to about half where that atom is much the lighter. Reactants and products are each at their lowest found, and apart, from runs that aren't among those timed here. Atoms count as bonded within 1.22 times the sum of their covalent radii plus 0.1 Å, and hollows of different stacking aren't told apart.", "search": "The learned potential PET-MAD began 18 scans and 40 guesses with the bonds half made, and refined the lowest, which it also tried at 24 other places. Another learned potential climbed from 32 copies of the lowest tops. DFT tried 1 of the lowest paths, and a lower one may exist. Moves between sites and conformers are taken to be faster than the step. One calculator jumped between all these structures, which is the likely cause of any warning on its trajectory's energy.", "known_errors": ["Against 15 barriers of small molecules on Ru, Rh, Ir and NiAl, derived from measurements (three are those of functionals that match molecular beams, one of them RPBE), the mean absolute error was 0.41 eV (46% of the mean size) in rev-vdW-DF2, 0.50 (55%) in r²SCAN+rVV10, 0.35 (39%) in optB88-vdW and 0.16 (18%) in RPBE. On average rev-vdW-DF2 put the 7 from the gas 0.56 eV (77%) too low, the 5 splittings on the surface 0.29 eV (31%) too low and the 3 recombinations 0.28 eV (22%) too high. In rev-vdW-DF2, 29 differences between them of over 0.2 eV (0.87 on average) were 58% off, and 86% had the right sign. So rev-vdW-DF2 missed our pass mark (0.2 eV and 25%, with differences under 50% off and 85% right in sign). RPBE met it. Trends between faces are barely tested. No measured case had a halogen, a precursor or a large ligand, or was on Mo or a silicide.", "A random 162 steps were searched again on PET-MAD alone, about three times as hard and from another seed. In rev-vdW-DF2 its top was over 0.1 eV lower (about 14% of a typical barrier) in 24, and that much higher in 11. Only 10 of the lower ones were converged saddles that lead to the products, and those were at most 0.5 eV lower.", "As a test of the program alone, VASP made r²SCAN+rVV10 single points on the same structures for 1099 steps of smaller fragments without spin. Its barriers differed from our DFT code's by a mean 0.004 eV (0.6% of their mean size), and by at most 0.03."], "outcome": "The top is a saddle that was converged on DFT's forces, with a negative curvature along its mode. DFT relaxations from its two sides gave the structures before and after it. Those could stop at 0.05 eV/Å, so either may be a shelf and no true minimum.", "top_above_the_reactants_eV": {"rev-vdW-DF2": 2.06, "r²SCAN+rVV10": 2.08, "optB88-vdW": 2.1, "RPBE": 2.17, "range": "0.11 eV, 5% of their mean size (0.04 eV without RPBE)"}, "reaction_energy_eV": {"rev-vdW-DF2": 1.11, "r²SCAN+rVV10": 1.03, "optB88-vdW": 1.16, "RPBE": 1.34, "range": "0.31 eV, 27% of their mean size (0.13 eV without RPBE)", "signs": "agree"}, "rates": {"about": "By transition-state theory, at kT/h over the highest in free energy of the top and the two sides, with no tunnelling, diffusion or count of equivalent paths. Where two fragments meet, a constant is per site, and is to be multiplied by both coverages. The adsorbate's atoms vibrate harmonically on a rigid slab, with imaginary modes and those under 50 cm⁻¹ raised to that, which understates the entropy of what is loosely bound.", "°C": [200, 300, 400], "forward": {"rev-vdW-DF2_zero_point_change_to_the_top_eV": -0.07, "rev-vdW-DF2_prefactor_over_the_top_at_300_°C_per_s": "4.4e+12", "log10_rate_constant_per_s": {"rev-vdW-DF2": [-8.6, -4.9, -2.3], "r²SCAN+rVV10": [-8.8, -5.0, -2.4], "optB88-vdW": [-9.0, -5.2, -2.5], "RPBE": [-9.8, -5.8, -3.0], "range": [1.2, 0.9, 0.7], "range_without_RPBE": [0.4, 0.3, 0.2]}}, "backward": {"rev-vdW-DF2_zero_point_change_to_the_top_eV": -0.01, "rev-vdW-DF2_prefactor_over_the_top_at_300_°C_per_s": "6.9e+12", "log10_rate_constant_per_s": {"rev-vdW-DF2": [2.8, 4.5, 5.8], "r²SCAN+rVV10": [1.7, 3.7, 5.1], "optB88-vdW": [2.9, 4.7, 5.9], "RPBE": [4.0, 5.6, 6.7], "range": [2.3, 1.9, 1.6], "range_without_RPBE": [1.2, 1.0, 0.8]}}}, "in_rev-vdW-DF2": {"apart": {"CH2C*": "C to 1 Al and 2 Ir; C to 1 Al", "CH2*": "C to 1 Al and 2 Ir; H to 1 Al", "C*": "C to 2 Al and 2 Ir"}, "along_the_path": {"before": {"eV_against_the_top_on_the_structures_mesh": -2.12, "parting_C1–C2_Å": 1.36, "bonded": "C to 1 Al and 2 Ir; C to 1 Al"}, "top": {"eV_against_the_top_on_the_structures_mesh": 0.0, "parting_C1–C2_Å": 2.19, "bonded": "C to 1 Al and 2 Ir; C to 1 Al and 1 Ir"}, "after": {"eV_against_the_top_on_the_structures_mesh": -0.44, "parting_C1–C2_Å": 3.35, "bonded": "C to 2 Al and 2 Ir; C to 1 Al and 1 Ir"}}, "at_the_top": {"bonds_to_the_slab_Å": {"C1–Ir(s)": [1.93, 2.03], "C1–Al(s)": [2.03], "C2–Al(s)": [2.05], "C2–Ir(s)": [2.26]}, "own_bonds_Å": {"C2–H3": 1.1, "C2–H4": 1.1}, "bader_charge_e": -1.2, "bader_charges_e": {"C1": -0.71, "C2": -0.57, "H3": 0.05, "H4": 0.03}, "work_function_eV": {"clean": 5.22, "with_it": 5.02}, "d_band_centre_of_the_bonded_atoms_when_clean_eV": -1.69, "largest_move_of_a_slab_atom_Å": 0.36, "wavenumbers_cm-1": "253i 214 309 482 520 602 665 761 885 1358 2966 3040", "structure_Å": "C1 0.00 0.00 1.00; C2 -2.03 0.63 1.50; H3 -2.00 1.46 2.22; H4 -2.11 -0.32 2.04; Al(s) -1.08 1.23 -0.22; Ir(s) 1.50 0.83 -0.09; Ir(s) -0.05 -1.54 -0.17; Ir(s) -3.55 0.99 -0.14"}}, "run_times": ["a search for a fragment's poses with the learned potential PET-MAD (68 atoms): 65 s on 16 vCPUs (AMD EPYC).", "a search for a step's saddles with the learned potential PET-MAD (68 atoms): 191 s on 16 vCPUs (AMD EPYC).", "rev-vdW-DF2 search for a saddle and its ends in our DFT code, with the learned potential PET-MAD choosing the steps (68 atoms): 356 s on 16 vCPUs (Intel Xeon).", "rev-vdW-DF2 relaxation of a slab in our DFT code (64 atoms): 18 s on 16 vCPUs (AMD EPYC).", "rev-vdW-DF2 single point on a slab in our DFT code, with a search for lower electronic states, 3 runs (64 to 68 atoms): 18 to 384 s each on 16 vCPUs (AMD EPYC, Intel Xeon).", "r²SCAN+rVV10 single point on a slab in our DFT code, with a search for lower electronic states, 2 runs (64 to 68 atoms): 67 to 384 s each on 16 vCPUs (AMD EPYC, Intel Xeon).", "optB88-vdW single point on a slab in our DFT code, with a search for lower electronic states, 2 runs (64 to 68 atoms): 24 to 50 s each on 16 vCPUs (AMD EPYC).", "RPBE single point on a slab in our DFT code, with a search for lower electronic states, 2 runs (64 to 68 atoms): 18 to 40 s each on 16 vCPUs (AMD EPYC).", "searches for saddles and their ends with a learned potential, and not DFT (68 atoms): 22 s on one shared H100.", "rev-vdW-DF2 force constants of an adsorbate by finite differences in our DFT code (68 atoms): 204 s on 16 vCPUs (AMD EPYC)."]}